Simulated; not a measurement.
{"material": "amorphous Hf₀.₅Sr₀.₅O₁.₀₉N₀.₂₇ on 4H-SiC", "family": "amorphous insulators on GaN and silicon carbide", "design": {"channel": "4H-SiC", "host": "Sr", "guest": "Hf", "share": 0.5, "nitrogen": 0.2}, "what": "one cell of amorphous Hf₀.₅Sr₀.₅O₁.₀₉N₀.₂₇", "formula": "Hf22Sr22N12O48", "method": "Quenched from the melt with the learned potential PET-MAD, which also gave the vibrations, and relaxed with its cell in r²SCAN (our DFT code). The gap with vibrations is from one snapshot, so its difference from the gap at rest is noisy. A gap is at Γ. It passes over one filled level for every 20 anions, and up to as many empty ones that are spread over fewer than ten atoms. The optical permittivity is from r²SCAN in VASP.", "check_against_measurements": {"summary": "Barriers for holes were compared with 18 photoemission values from three groups, mostly of simple oxides on GaN. A change of insulator within one group's values was 0.63 eV off, against 1.03 eV for predicting no change, but among the metal oxides alone it was hardly better than predicting no change. Barriers for electrons failed the same check (1.6 eV off, no better than no change), and oxynitrides, the interface's own dipole and the other properties are unchecked.", "properties": {"barrier for holes": {"bar": "missed, with an error in a change of 0.63 eV, where 0.5 was allowed and predicting no change gives 1.03", "least_change_taken_as_resolved": "0.65 eV"}}, "failed": {"barrier for electrons": "an error in a change of 1.63 eV, against a bar of 0.50 and 1.60 for predicting no change"}}, "known_limit": "Against 12 measured cases on GaN and SiC, ten of this method's conduction edges were within about 0.8 eV, as often high as low. MgO's was about 3 eV too low, and that of an oxide of Al and Ti 1.5 eV too high. So a change in the barrier for electrons between insulators was no better than predicting none.", "caveats": ["By our own rule, a cell is partly crystallised if its cations' strongest Bragg peak is over half a perfect crystal's. Glassy ones have 0.15 to 0.4 of it, and some lie between.", "The hybrid's gaps of these glasses can miss those of real films by about 2 eV either way. Silica's is 9.9 eV against a measured 8.9 (Afanas'ev and Stesmans, 2000), and MgO's barriers on GaN are 2.3 eV for holes and 0.1 for electrons, against a measured 1.2 and 2.8 (Supardan and colleagues, 2019)."], "quench_ps": 13.8, "partly_crystallised": false, "density_g_cm3": 6.422, "optical_permittivity_zz": 3.784, "gap_ev": {"r2scan": 2.904, "hse06": 3.667, "dielectric_dependent_pbe0": 4.499, "dielectric_dependent_pbe0_with_vibrations": 4.376}, "cations": {"Hf": {"anions_around": 5.364, "median_bond_angstrom": 2.099}, "Sr": {"anions_around": 6.0, "median_bond_angstrom": 2.59}}, "largest_force_left_ev_angstrom": 0.034, "structure_from_learned_potential": {"lattice_angstrom": [[12.156, 0.0, 0.0], [0.0, 12.156, 0.0], [0.0, 0.0, 12.156]], "sites_fractional": [["Hf", 0.8987, 0.2244, 0.932], ["O", 0.9036, 0.5724, 0.3746], ["O", 0.0274, 0.6723, 0.9143], ["Hf", 0.6837, 0.2524, 0.1356], ["Sr", 0.1323, 0.8933, 0.2388], ["N", 0.7127, 0.6936, 0.2763], ["O", 0.8223, 0.8602, 0.8903], ["Sr", 0.8268, 0.4853, 0.0869], ["O", 0.8943, 0.1048, 0.3853], ["O", 0.3169, 0.805, 0.2647], ["O", 0.6714, 0.6132, 0.4976], ["Sr", 0.3587, 0.3986, 0.8237], ["O", 0.5069, 0.543, 0.8416], ["N", 0.8942, 0.0854, 0.8396], ["Sr", 0.3357, 0.7546, 0.0596], ["Hf", 0.1622, 0.6129, 0.8353], ["Sr", 0.7183, 0.2342, 0.7205], ["O", 0.0624, 0.6904, 0.2592], ["Hf", 0.376, 0.8077, 0.413], ["Sr", 0.7719, 0.4314, 0.4118], ["O", 0.5225, 0.3165, 0.8985], ["Hf", 0.1557, 0.4066, 0.0356], ["Hf", 0.9511, 0.9663, 0.48], ["O", 0.8031, 0.3317, 0.225], ["N", 0.9358, 0.9515, 0.6462], ["O", 0.6684, 0.4251, 0.7304], ["O", 0.5471, 0.8003, 0.3899], ["Sr", 0.7493, 0.9975, 0.0301], ["O", 0.4571, 0.7397, 0.6712], ["O", 0.8958, 0.6523, 0.6191], ["O", 0.3815, 0.9918, 0.6977], ["O", 0.2564, 0.7581, 0.5132], ["Hf", 0.277, 0.091, 0.7704], ["Hf", 0.0589, 0.6569, 0.0884], ["O", 0.3578, 0.4245, 0.2587], ["Sr", 0.1108, 0.3855, 0.657], ["N", 0.1584, 0.6173, 0.6716], ["O", 0.633, 0.4118, 0.0821], ["Sr", 0.2802, 0.5999, 0.2745], ["Hf", 0.2841, 0.5897, 0.5581], ["O", 0.7242, 0.5761, 0.9394], ["Hf", 0.7847, 0.7269, 0.5428], ["Hf", 0.4457, 0.2242, 0.016], ["Sr", 0.0565, 0.696, 0.4985], ["Sr", 0.0211, 0.9019, 0.9481], ["O", 0.5968, 0.1349, 0.0292], ["Hf", 0.9247, 0.2313, 0.5287], ["N", 0.1451, 0.0015, 0.8121], ["O", 0.6504, 0.1595, 0.2644], ["Sr", 0.1828, 0.1252, 0.0162], ["Hf", 0.8039, 0.9495, 0.7544], ["Hf", 0.6927, 0.8641, 0.3337], ["Hf", 0.7307, 0.1313, 0.4013], ["O", 0.1408, 0.7986, 0.0689], ["O", 0.3567, 0.4679, 0.6358], ["O", 0.3463, 0.1268, 0.1314], ["O", 0.988, 0.362, 0.4716], ["N", 0.5134, 0.8052, 0.9458], ["N", 0.2967, 0.7021, 0.863], ["O", 0.0382, 0.1083, 0.5397], ["O", 0.1853, 0.5362, 0.4431], ["O", 0.1436, 0.3064, 0.1975], ["N", 0.672, 0.9892, 0.4459], ["O", 0.0439, 0.2766, 0.9865], ["N", 0.7579, 0.2459, 0.5173], ["O", 0.5915, 0.4651, 0.3314], ["O", 0.1652, 0.4507, 0.8695], ["Sr", 0.5434, 0.5365, 0.6293], ["O", 0.3929, 0.962, 0.4493], ["Sr", 0.8469, 0.6713, 0.8174], ["Sr", 0.5494, 0.9221, 0.5976], ["Sr", 0.971, 0.1894, 0.2069], ["O", 0.419, 0.6305, 0.4362], ["Sr", 0.2379, 0.0865, 0.4939], ["Sr", 0.0557, 0.4556, 0.3155], ["O", 0.4926, 0.6139, 0.1953], ["O", 0.6623, 0.0318, 0.7452], ["O", 0.0437, 0.0287, 0.1166], ["O", 0.7828, 0.3357, 0.9105], ["O", 0.0925, 0.9153, 0.4332], ["O", 0.4971, 0.2772, 0.1739], ["O", 0.3188, 0.1846, 0.3514], ["Hf", 0.8825, 0.6992, 0.2838], ["Hf", 0.6388, 0.4431, 0.887], ["O", 0.6763, 0.9117, 0.184], ["N", 0.8599, 0.8232, 0.4091], ["Sr", 0.2554, 0.8306, 0.6986], ["N", 0.1879, 0.1968, 0.6859], ["Hf", 0.5761, 0.6334, 0.3534], ["O", 0.8907, 0.6855, 0.116], ["Hf", 0.4578, 0.701, 0.8307], ["Hf", 0.3046, 0.2732, 0.2182], ["Sr", 0.4686, 0.064, 0.2806], ["Hf", 0.5088, 0.446, 0.1963], ["N", 0.3071, 0.3298, 0.0344], ["O", 0.366, 0.1299, 0.9026], ["O", 0.0196, 0.4867, 0.1097], ["O", 0.728, 0.8139, 0.6665], ["Hf", 0.0293, 0.0906, 0.7168], ["O", 0.2088, 0.5702, 0.0777], ["O", 0.9453, 0.2498, 0.6911], ["Sr", 0.5144, 0.9936, 0.8743], ["Sr", 0.6531, 0.7211, 0.0724], ["O", 0.8243, 0.1732, 0.0696]]}, "structure_after_r2scan": {"lattice_angstrom": [[12.123, -0.369, 0.266], [-0.369, 12.229, 0.199], [0.266, 0.199, 11.863]], "sites_fractional": [["Hf", 0.8932, 0.2282, 0.8963], ["O", 0.8543, 0.5321, 0.3146], ["O", 0.0502, 0.6785, 0.9189], ["Hf", 0.6667, 0.2283, 0.1628], ["Sr", 0.1447, 0.9007, 0.2351], ["N", 0.7072, 0.7299, 0.2387], ["O", 0.8191, 0.8359, 0.9023], ["Sr", 0.8271, 0.4709, 0.1001], ["O", 0.9233, 0.126, 0.402], ["O", 0.3323, 0.8159, 0.2617], ["O", 0.6611, 0.6526, 0.4855], ["Sr", 0.3754, 0.4511, 0.8515], ["O", 0.5488, 0.567, 0.8034], ["N", 0.9018, 0.066, 0.8512], ["Sr", 0.3553, 0.7417, 0.0488], ["Hf", 0.1769, 0.6135, 0.8374], ["Sr", 0.6649, 0.2175, 0.7084], ["O", 0.0496, 0.6796, 0.2682], ["Hf", 0.3844, 0.818, 0.4147], ["Sr", 0.7772, 0.4544, 0.4959], ["O", 0.5352, 0.3493, 0.9117], ["Hf", 0.1458, 0.4011, 0.0368], ["Hf", 0.9207, 0.9579, 0.4835], ["O", 0.7987, 0.2562, 0.2607], ["N", 0.8934, 0.867, 0.6361], ["O", 0.6527, 0.4168, 0.6745], ["O", 0.5566, 0.8275, 0.3747], ["Sr", 0.7549, 0.006, 0.0255], ["O", 0.4477, 0.77, 0.6408], ["O", 0.8629, 0.623, 0.6003], ["O", 0.4028, 0.005, 0.7024], ["O", 0.2476, 0.7762, 0.5119], ["Hf", 0.2962, 0.1058, 0.7578], ["Hf", 0.0695, 0.6537, 0.0945], ["O", 0.3478, 0.4097, 0.2889], ["Sr", 0.1325, 0.3863, 0.6585], ["N", 0.1396, 0.6374, 0.6784], ["O", 0.6474, 0.3899, 0.1446], ["Sr", 0.2891, 0.5924, 0.2763], ["Hf", 0.2685, 0.6114, 0.5625], ["O", 0.7592, 0.5511, 0.9181], ["Hf", 0.7774, 0.7458, 0.5634], ["Hf", 0.4399, 0.2376, 0.0194], ["Sr", 0.0481, 0.7199, 0.4945], ["Sr", 0.0216, 0.8897, 0.9563], ["O", 0.5753, 0.1277, 0.0501], ["Hf", 0.9288, 0.225, 0.5468], ["N", 0.1658, 0.0069, 0.8176], ["O", 0.6082, 0.1524, 0.3104], ["Sr", 0.175, 0.1292, 0.002], ["Hf", 0.7904, 0.9203, 0.7627], ["Hf", 0.7204, 0.8831, 0.3288], ["Hf", 0.7507, 0.14, 0.3918], ["O", 0.1611, 0.7944, 0.0721], ["O", 0.3304, 0.4871, 0.6465], ["O", 0.3286, 0.1268, 0.1147], ["O", 0.9856, 0.3698, 0.5006], ["N", 0.531, 0.8076, 0.9331], ["N", 0.3328, 0.6794, 0.8466], ["O", 0.0039, 0.0732, 0.5858], ["O", 0.1756, 0.5485, 0.4497], ["O", 0.1273, 0.3086, 0.1973], ["N", 0.7386, 0.9799, 0.467], ["O", 0.0338, 0.2744, 0.9751], ["N", 0.7681, 0.2343, 0.5301], ["O", 0.5808, 0.4817, 0.3773], ["O", 0.1682, 0.4516, 0.8662], ["Sr", 0.521, 0.5266, 0.5845], ["O", 0.3917, 0.9721, 0.4536], ["Sr", 0.8975, 0.6629, 0.7976], ["Sr", 0.5565, 0.9399, 0.5866], ["Sr", 0.9593, 0.1658, 0.1902], ["O", 0.4133, 0.6464, 0.433], ["Sr", 0.2093, 0.0597, 0.4918], ["Sr", 0.0387, 0.4532, 0.3228], ["O", 0.4947, 0.5911, 0.199], ["O", 0.6648, 0.0221, 0.7611], ["O", 0.0445, 0.0128, 0.1083], ["O", 0.7718, 0.321, 0.8455], ["O", 0.0701, 0.9224, 0.4255], ["O", 0.4725, 0.2713, 0.1887], ["O", 0.2703, 0.154, 0.3328], ["Hf", 0.8687, 0.6858, 0.2715], ["Hf", 0.6605, 0.4448, 0.8383], ["O", 0.7654, 0.0065, 0.2238], ["N", 0.8588, 0.8053, 0.401], ["Sr", 0.2715, 0.8396, 0.7053], ["N", 0.1939, 0.1935, 0.6698], ["Hf", 0.5792, 0.6584, 0.3393], ["O", 0.9002, 0.6823, 0.1032], ["Hf", 0.4976, 0.7202, 0.7958], ["Hf", 0.2865, 0.272, 0.2182], ["Sr", 0.4374, 0.0616, 0.2668], ["Hf", 0.5115, 0.4325, 0.241], ["N", 0.3019, 0.3351, 0.0367], ["O", 0.3807, 0.1604, 0.8844], ["O", 0.018, 0.483, 0.1095], ["O", 0.6817, 0.7938, 0.6997], ["Hf", 0.0478, 0.1022, 0.7382], ["O", 0.2137, 0.5667, 0.077], ["O", 0.9682, 0.2514, 0.7206], ["Sr", 0.5073, 0.0005, 0.8906], ["Sr", 0.6883, 0.7091, 0.0224], ["O", 0.8036, 0.198, 0.0455]]}, "run_times": ["r²SCAN and HSE06 on the channel's crystal in our DFT code (8 atoms): 8 s on 16 vCPUs (Intel Xeon).", "melt, quench and vibrations of the glass with PET-MAD, 6 runs (104 atoms): 900 to 2,982 s each on 4 vCPUs (AMD EPYC, Intel Xeon).", "r²SCAN relaxation of the glass in our DFT code, 6 runs (104 atoms): 321 to 3,082 s each on 16 vCPUs (AMD EPYC, Intel Xeon).", "levels of the glass in our DFT code, once with HSE06 and twice with dielectric-dependent PBE0, 6 runs (104 atoms): 497 to 1,099 s each on 16 vCPUs (AMD EPYC, Intel Xeon).", "melt and quench of the insulator on the channel with PET-MAD, 10 runs (278 atoms): 1,179 to 1,968 s each on 16 vCPUs (AMD EPYC).", "r²SCAN relaxation of the stack in our DFT code, 10 runs (374 atoms): 199 to 702 s each on 16 vCPUs (AMD EPYC, Intel Xeon)."]}